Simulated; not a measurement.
{"formula": "ScAu2Sb", "space_group": "P4/mmm", "property": "electric field gradients and quadrupole couplings", "method": {"name": "r²SCAN", "program": "dft", "known_error": "These runs use's own PAW data, which differ from the ground state's."}, "notes": ["The gradients are for atoms at rest. Vzz is the tensor's principal value of largest size. A coupling is the size of eQVzz/h, for the isotope's tabulated quadrupole moment Q (Stone, IAEA, INDC(NDS)-0833, 2021).", "Spin–orbit coupling is left out, which can move the gradients at and beside Au and Sb. In our tests it moved some heavy elements' by next to nothing, and Bi's in Bi₂Se₃ by over half."], "caution": "Some of these results are doubtful; see the notes after them.", "structure": {"cell": {"a": 4.142, "c": 4.634}, "sites": [["Sc", "1a", 0, 0, 0], ["Au", "2e", 0, 0.5, 0.5], ["Sb", "1c", 0.5, 0.5, 0]], "relaxed_in": "r²SCAN", "starting_structure": "a calculated one from the Alexandria database"}, "values": {"sites": {"Sc": {"Vzz_1e21_V_per_m2": 0.31, "asymmetry": 0.0, "isotope": "45Sc", "quadrupole_coupling_size_MHz": 1.64, "highest_NQR_line_MHz": 0.352}, "Au": {"Vzz_1e21_V_per_m2": -6.53, "asymmetry": 0.59, "Vzz_axis": "at right angles to c", "isotope": "197Au", "quadrupole_coupling_size_MHz": 86.4, "highest_NQR_line_MHz": 45.6}, "Sb": {"Vzz_1e21_V_per_m2": 44.0, "asymmetry": 0.0, "isotope": "121Sb", "quadrupole_coupling_size_MHz": 578, "highest_NQR_line_MHz": 173}}}, "ground_state": {"method": "r²SCAN", "program": "dft", "energy_above_hull_meV_per_atom": 129, "magnetic_order": "none"}, "notes_on_the_results": {"notes": ["By Löwdin's projections in the DFT code, Au's d orbitals hold 9.71 electrons, and dxy + dx²−y² − (dxz + dyz)/2 − dz² is +0.01, with z along the axis of Vzz. These counts move charge from anions to cations, so they compare only between sites with like neighbours, and to about 0.03 electron. A positive imbalance makes Vzz more positive, but uneven p orbitals, which aren't counted, often outweigh it.", "The gradient at Au is less sure than the known error says. Those of linear gold(I) were 11 to 38% too small, and those of square-planar gold(III) up to 1.9 mm/s off, most of all where the measured one is near zero.", "At Sc and Sb, a coarser mesh of k-points may change the gradient by up to a quarter, or by 0.04 × 10²¹ V/m² where it is small."]}, "run_times": {"this_property": ["r²SCAN single point with electric field gradients (4 atoms, 12,274 k-points): 2.4 min on 4 vCPUs (Intel Xeon).", "r²SCAN single point with electric field gradients on a coarser k-mesh as a check (4 atoms, 4,704 k-points): 23 s on 4 vCPUs (Intel Xeon).", "r²SCAN single point (4 atoms, 2,592 k-points): 21 s on 4 vCPUs (AMD EPYC).", "Together these used 13 vCPU-minutes."]}}